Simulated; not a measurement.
{"formula": "K3Y3TiSe8", "space_group": "R-3m", "property": "Bader charges", "method": {"name": "r²SCAN+rVV10, with Bader's analysis of the density", "program": "our DFT code", "known_error": "In our tests on over 100 crystals, our DFT code's and VASP's mean charges of an element differed by 0.01 e in the median, and by about 0.3 e at most, in perchlorates, where our DFT code's match a calculation with all the electrons."}, "notes": ["Sites are numbered by element in the order of the structure's list, and are given only where an element's atoms differ by 0.05 e or more.", "A Bader charge is not an oxidation state: in a salt it's usually smaller, and in an alloy it also counts how the atoms share the space.", "Our own script averages the atoms' charges, and gives any maximum of the density on a bond between two like atoms of a non-metal or metalloid to those atoms.", "The remaining notes are on the crystal's structure and ground state.", "The gap in r²SCAN+rVV10 is typically 20 to 30% too narrow, by our tests."], "structure": {"cell": {"a": 8.102, "c": 23.09}, "sites": [["K", "9d", 0.5, 0, 0.5], ["Y", "9e", 0.5, 0, 0], ["Ti", "3a", 0, 0, 0], ["Se", "6c", 0, 0, 0.2637], ["Se", "18h", 0.154, 0.846, 0.065]], "relaxed_in": "r²SCAN+rVV10", "starting_structure": "a calculated one from the Alexandria database"}, "values": {"mean_charges_e": {"K": 0.8, "Y": 1.96, "Ti": 1.8, "Se": -1.26}, "charges_of_unlike_sites_e": {"Se1": -1.37, "Se2": -1.23}, "mean_basin_volumes_Å3": {"K": 21.7, "Y": 15.1, "Ti": 10.2, "Se": 37.9}}, "ground_state": {"method": "r²SCAN+rVV10", "program": "our DFT code", "energy_above_hull_meV_per_atom": 49, "magnetic_order": "none"}, "notes_on_the_results": {"notes": ["The basins leave out 3% of the cell, where the density is under 0.001 electrons per bohr³."]}, "run_times": {"this_property": ["Our DFT code, r²SCAN+rVV10 single point with Bader charges (15 atoms, 108 k-points): 67 s on 4 vCPUs (Intel Xeon)."]}}